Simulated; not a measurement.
{"formula": "KBe4P3", "space_group": "P4/mmm", "property": "effective masses", "method": {"name": "r²SCAN without spin–orbit coupling or phonons, as the bare bands' conductivity masses, averaged over each edge's carriers at 300 K", "program": "The DFT code and BoltzTraP2 26.3.1", "known_error": "In our tests against HSE06 with spin–orbit coupling, r²SCAN's mean masses were 8% off for the electrons of 12 semiconductors and 13% off for the holes of nine, which were mostly too light."}, "notes": ["A carrier's mass is the harmonic mean over directions.", "The distance to the next band is the least at one k-point, among the states within 0.1 eV of the edge."], "structure": {"cell": {"a": 3.633, "c": 9.52}, "sites": [["K", "1a", 0, 0, 0], ["Be", "4i", 0, 0.5, 0.3522], ["P", "1b", 0, 0, 0.5], ["P", "2h", 0.5, 0.5, 0.2306]], "relaxed_in": "r²SCAN", "starting_structure": "a calculated one, made by putting other elements into a structure from the Materials Project or the Crystallography Open Database and relaxing it with the learned potential PET-OMat"}, "values": {"electron_mass_mₑ": 0.42, "electron_masses_by_direction_mₑ": {"in the ab plane": 0.33, "along c": 0.91}, "electron_density_of_states_mass_mₑ": 0.45, "effective_density_of_conduction_states_at_300_K_per_cm3": 7.5e+18, "conduction_bottom_at": "M", "distance_to_the_next_conduction_band_eV": 1.31, "hole_mass_mₑ": 0.42, "hole_masses_by_direction_mₑ": {"in the ab plane": 0.28, "along c": 21}, "hole_density_of_states_mass_mₑ": 2.3, "effective_density_of_valence_states_at_300_K_per_cm3": 8.7e+19, "valence_top_at": "Γ", "distance_to_the_next_valence_band_eV": 0.0}, "ground_state": {"method": "r²SCAN", "program": "dft", "energy_above_hull_meV_per_atom": 0, "magnetic_order": "none"}, "notes_on_the_results": {"notes": ["Two bands meet at the valence top, to within 5 meV.", "The remaining notes are on the crystal's structure and ground state.", "At its size, the gap in r²SCAN is typically 20 to 40% too narrow, by our tests, and can be under half the real one."]}, "run_times": {"this_property": ["r²SCAN single point with band energies, 3 runs (8 atoms, 100 k-points): from 4 s (bands at 1 k-point) to 7 s (bands at 125 k-points) on 4 vCPUs, summing to 18 s.", "r²SCAN single point with band energies, 4 runs (8 atoms, 100 k-points): from 5 s (bands at 253 k-points) to 7 s (bands at 320 k-points) on 16 vCPUs (AMD EPYC), summing to 25 s.", "BoltzTraP2, band interpolation and Boltzmann transport (8 atoms, 5 bands, 643 irreducible k-points): 28 s on 4 vCPUs (AMD EPYC).", "Together these used 9.7 vCPU-minutes."]}}